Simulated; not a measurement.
{"formula": "La3Pd4Ag2", "space_group": "C2/m", "property": "plasma frequency and Fermi velocity", "method": {"name": "r²SCAN", "program": "The DFT code and BoltzTraP2 26.3.1", "known_error": "In our tests on 28 metals, its plasma frequencies missed the measured ones by 13% in the median and were mostly too high, most of all in the magnets Fe and FeSn, at 1.7 and 2.6 times the measured."}, "notes": ["BoltzTraP2 interpolated the bands from 1990 irreducible k-points. The sums over the Fermi surface are at 300 K, without spin–orbit coupling. The plasma frequency is Drude's, unscreened. All electrons are taken to have one mean free path λ, which isn't calculated. Correlations that make electrons heavier are left out."], "structure": {"cell": {"a": 11.788, "b": 4.344, "c": 8.97, "beta": 115.9}, "sites": [["La", "2a", 0, 0, 0], ["La", "4i", 0.3627, 0, 0.3037], ["Pd", "4i", 0.0653, 0, 0.4065], ["Pd", "4i", 0.2926, 0, 0.9422], ["Ag", "4i", 0.3278, 0, 0.6591]], "relaxed_in": "r²SCAN", "starting_structure": "a calculated one from the Alexandria database"}, "values": {"plasma_frequency_eV": 2.99, "rms_fermi_velocity_1e5_m_per_s": 4.27, "resistivity_times_mean_free_path_1e-16_ohm_m2": 25.4, "lowest_plasma_frequency_eV": 2.58, "highest_plasma_frequency_eV": 3.3, "resistivity_times_mean_free_path_along_best_axis_1e-16_ohm_m2": 20.7, "resistivity_times_mean_free_path_along_worst_axis_1e-16_ohm_m2": 36.3}, "ground_state": {"method": "r²SCAN", "program": "dft", "energy_above_hull_meV_per_atom": 53, "magnetic_order": "none"}, "notes_on_the_results": {"notes": ["The plasma frequency is 3.30 eV along b, 3.03 at 3° from [10−1] and 2.58 at 20° from [101], with a root mean square of 2.99. On their own k-mesh, these sums have 0.43 states per eV and atom at the Fermi level.", "The resistivity times λ is 20.7 × 10⁻¹⁶ Ω m² along b, 23.8 at 4° from [10−1] and 36.3 at 13° from [101], with a harmonic mean of 25.4."]}, "run_times": {"this_property": ["r²SCAN single point with band energies, 8 runs (9 atoms, 240 k-points): from 13 s (bands at 125 k-points) to 41 s (bands at 995 k-points) on 16 vCPUs (AMD EPYC), summing to 3.7 min.", "BoltzTraP2, band interpolation and Boltzmann transport, 4 runs (9 atoms, 6 bands): from 3 s (125 irreducible k-points) to 17 s (1,990 irreducible k-points) on 4 vCPUs (AMD EPYC), summing to 28 s.", "Together these used 61 vCPU-minutes."]}}